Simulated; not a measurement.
{"formula": "HfTiZn3", "space_group": "Cmcm", "property": "plasma frequency and Fermi velocity", "method": {"name": "r²SCAN", "program": "The DFT code and BoltzTraP2 26.3.1", "known_error": "In our tests on 28 metals, its plasma frequencies missed the measured ones by 13% in the median and were mostly too high, most of all in the magnets Fe and FeSn, at 1.7 and 2.6 times the measured."}, "notes": ["BoltzTraP2 interpolated the bands from 330 irreducible k-points. The sums over the Fermi surface are at 300 K, without spin–orbit coupling. The plasma frequency is Drude's, unscreened. All electrons are taken to have one mean free path λ, which isn't calculated. Correlations that make electrons heavier are left out.", "These are the figures of the magnetic order that is given, and can change much with that order.", "The remaining notes are on the crystal's structure and ground state.", "r²SCAN can give a metal moments that are too large, or that the real one lacks, and can choose the wrong order."], "caution": "The crystal's structure or ground state is in some doubt; see the notes after the results.", "structure": {"cell": {"a": 3.062, "b": 25.247, "c": 4.195}, "sites": [["Hf", "4c", 0, 0.0751, 0.25], ["Ti", "4c", 0, 0.7818, 0.25], ["Zn", "4c", 0, 0.3763, 0.25], ["Zn", "4c", 0, 0.4754, 0.25], ["Zn", "4c", 0, 0.6766, 0.25]], "relaxed_in": "r²SCAN", "starting_structure": "a calculated one from the Alexandria database"}, "values": {"plasma_frequency_eV": 3.46, "rms_fermi_velocity_1e5_m_per_s": 3.43, "resistivity_times_mean_free_path_1e-16_ohm_m2": 15.1, "lowest_plasma_frequency_eV": 2.15, "highest_plasma_frequency_eV": 4.44, "resistivity_times_mean_free_path_along_best_axis_1e-16_ohm_m2": 9.75, "resistivity_times_mean_free_path_along_worst_axis_1e-16_ohm_m2": 34.4, "spin_polarisation_of_current_percent": 7}, "ground_state": {"method": "r²SCAN", "program": "dft", "energy_above_hull_meV_per_atom": 52, "magnetic_order": "ferromagnetic", "kind_of_order_is_decided_in_this_method": false}, "notes_on_the_results": {"notes": ["The plasma frequency is 4.44 eV along a, 3.39 along c and 2.15 along b, with a root mean square of 3.46.", "The resistivity times λ is 9.75 × 10⁻¹⁶ Ω m² along a, 15.0 along c and 34.4 along b, with a harmonic mean of 15.1.", "The mean plasma frequency is 2.53 eV for the majority spin and 2.35 eV for the minority spin, which add in squares. In these sums the two spins have 0.31 and 0.32 states per eV and atom, with root-mean-square velocities of 3.56 and 3.29 × 10⁵ m/s. With one relaxation time, the current's spin polarisation is 7%, in favour of the majority spin.", "The remaining notes are on the crystal's structure and ground state.", "The magnetic order is undecided, since the lowest states are too close to rank with confidence."]}, "run_times": {"this_property": ["r²SCAN single point with band energies, 3 runs (10 atoms, 800 k-points, spin-polarised): from 28 s (bands at 112 k-points) to 44 s (bands at 320 k-points) on 16 vCPUs (AMD EPYC), summing to 1.9 min.", "BoltzTraP2, band interpolation and Boltzmann transport, 2 runs (10 atoms, 16 bands): 7 s (112 irreducible k-points) and 7 s (330 irreducible k-points) on 4 vCPUs (AMD EPYC).", "Together these used 31 vCPU-minutes."]}}